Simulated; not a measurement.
{"formula": "Sr2RhSn8", "space_group": "P4/mmm", "property": "orbital make-up of the electronic states", "method": {"name": "r²SCAN, with Löwdin's projections of the states", "program": "our DFT code", "known_error": "In our tests on 61 crystals, our DFT code and VASP agreed within 0.05 eV on a centre and 1 point on a share nine times in ten, but another choice of orbitals often changes a share by 10 to 60% of itself, and typically moves a centre by 0.1 eV, or by 0.3 for an early metal's d and 0.7 for a metal's p."}, "notes": ["Our DFT code projects the states on free atoms' orbitals, made orthogonal by Löwdin's method, and our own script averages over energy, so counts and shares are approximate.", "A shell's centre is the mean energy of the middle 80% of its filled states, over all its element's atoms, and its marks are the means around their 10% and 90% points. Its count includes its share of the bonds, so a formally empty shell has one too.", "Energies are from the Fermi level, and states are counted down to −12 eV, or −17 for Sn 5s and Sn 5p. A shell may have gaps between its marks, so its centre is a mean and needn't be a level. Weight in a distant band can pull a mark far out, and the centre too.", "Densities of states are of both spins, and are converged to about 5%, except beside narrow peaks and in dips. Those at the Fermi level are averaged over about 0.1 eV, so beside a steep edge they take in its tail.", "The rest of the states lies in shells that aren't named, such as most elements' outer s, or in no orbital, as between the atoms. Most metals' empty p shells aren't projected on, so their neighbours' counts and shares take in part of that weight.", "The empty d shell of Sr is projected on for the shares, and not for the counts.", "The d shell of Sr is wide enough to take in part of the neighbours' states, so its weight at the Fermi level can be too high.", "These states are calculated without spin–orbit coupling, which would split Sn 5p.", "The remaining notes are on the crystal's structure and ground state.", "r²SCAN puts grey tin, the reference for Sn, about 0.1 eV per atom too far below white tin, the metal (against the real difference in Mehl et al., arXiv:2010.07168). So a metal's formation energy can be about 0.1 eV too high for each Sn atom, as our fit to measured intermetallics also finds, with a wide scatter. That changes its energy above the hull only where elemental Sn is a competing phase."], "structure": {"cell": {"a": 4.77, "c": 12.705}, "sites": [["Sr", "2g", 0, 0, 0.3042], ["Rh", "1a", 0, 0, 0], ["Sn", "2e", 0, 0.5, 0.5], ["Sn", "2h", 0.5, 0.5, 0.3018], ["Sn", "4i", 0, 0.5, 0.1171]], "relaxed_in": "r²SCAN", "starting_structure": "a calculated one from the Alexandria database"}, "values": {"filled_shells": {"Rh 4d": {"electrons_per_atom": 8.5, "centre_eV": -2.77, "lower_mark_eV": -4.6, "upper_mark_eV": -1.3}, "Sn 5s": {"electrons_per_atom": 1.6, "centre_eV": -7.03, "lower_mark_eV": -9.5, "upper_mark_eV": -2.2}, "Sn 5p": {"electrons_per_atom": 2.6, "centre_eV": -2.89, "lower_mark_eV": -7.4, "upper_mark_eV": -0.6}}, "states_at_the_fermi_level_per_eV_per_atom": 0.24, "mean_states_per_eV_per_atom_in_ranges_from_the_fermi_level": {"−1.5 to 0 eV": 0.47, "−0.3 to 0 eV": 0.35, "0 to 0.3 eV": 0.32, "0 to 1.5 eV": 0.43}, "shares_at_the_fermi_level_percent": {"Sn 5p": 62, "Sr 4d": 13, "Sn 5s": 13, "Rh 4d": 9, "the rest": 4}, "states_at_the_fermi_level_per_eV_per_atom_of_its_element": {"Sr 4d": 0.16, "Rh 4d": 0.23, "Sn 5s": 0.041, "Sn 5p": 0.2}}, "ground_state": {"method": "r²SCAN", "program": "our DFT code", "energy_above_hull_meV_per_atom": 81, "magnetic_order": "none"}, "notes_on_the_results": {"notes": ["Within 1.5 eV of the Fermi level the density of states, per eV and atom and averaged over about 0.1 eV, is highest (0.63) at −0.85 eV. Within 1.5 eV of the Fermi level it is lowest (0.24) at the Fermi level."]}, "run_times": {"this_property": ["Our DFT code, r²SCAN single point with density of states, 2 runs (11 atoms, 192 k-points, 1,176-point k-mesh for the density of states): 16 to 41 s each on 16 vCPUs.", "Of these, the runs added for the analysis of the shells (methods run: r²SCAN) used 11 vCPU-minutes.", "Of these, the runs added for the analysis of the Fermi level (methods run: r²SCAN) used 4.3 vCPU-minutes.", "A calculation may also rest on runs that weren't added for it."]}}